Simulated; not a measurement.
{"formula": "NaUCl4", "space_group": "C2/m", "property": "band gap", "method": {"name": "HSE06, without phonons or spin–orbit coupling", "program": "dft", "known_error": "We have no test on such magnets, and in our tests on four magnetic dioxides of actinides HSE06 missed the measured gap by 0.3 eV on average."}, "notes": ["The least direct gap is taken within one spin.", "Spin–orbit coupling, which is left out, splits a partly filled f shell, and may change this gap markedly.", "Coordinates of k are in the reciprocal axes of the conventional cell.", "The remaining notes are on the crystal's structure and ground state.", "A partly filled 5f shell has several states in r²SCAN, and a calculation can end in one that is up to 0.1 eV per atom above the lowest, with another gap and another ranking of the magnetic orders. In our tests against measurement, r²SCAN bound uranium's fluorides and chlorides too strongly, by 0.06 to 0.24 eV per atom, and most at its highest valences.", "The ground state's moments on uranium are the spins alone, without the orbital moments that spin–orbit coupling brings. The real moments on uranium, and their order, may be quite different, or they may vanish.", "r²SCAN puts the filled 5f levels of uranium too high and the empty ones too low, so the real gap may be much wider than r²SCAN's, as it was by 1.5 to 2 eV in our tests of three dioxides.", "r²SCAN+rVV10 can choose the wrong magnetic order, or give one to a crystal that really has none."], "caution": "The crystal's structure or ground state is in some doubt; see the notes after the results.", "values": {"band_gap_eV": 2.18, "gap_type": "indirect", "valence_top_at": "Γ", "conduction_bottom_at": "zone-boundary point k = (1, 0, 0)", "least_direct_gap_eV": 2.22, "least_direct_gap_at": "zone-boundary point k = (1, 0, 0)", "band_gap_with_spin_orbit_eV": null}, "structure": {"cell": {"a": 11.156, "b": 4.277, "c": 7.257, "beta": 102.37}, "sites": [["Na", "2a", 0, 0, 0], ["U", "2d", 0, 0.5, 0.5], ["Cl", "4i", 0.1313, 0, 0.3881], ["Cl", "4i", 0.3796, 0, 0.1344]], "relaxed_in": "r²SCAN+rVV10", "starting_structure": "a calculated one from the Alexandria database"}, "ground_state": {"method": "r²SCAN+rVV10", "program": "dft", "energy_above_hull_meV_per_atom": 110, "band_gap_eV": 0.95, "band_gap_with_spin_orbit_eV": 0.75, "magnetic_order": "ferromagnetic", "kind_of_order_is_decided_in_this_method": false}, "notes_on_the_results": {"notes": ["Both edges belong to the majority spin.", "HSE06 with spin–orbit coupling isn't set up here for magnets. The change that the coupling makes in r²SCAN+rVV10 would leave a gap of 1.98 eV, but what it does to this partly filled shell there needn't hold in HSE06.", "The remaining notes are on the crystal's structure and ground state.", "The magnetic order is undecided, since the lowest states are too close to rank with confidence."]}, "run_times": {"this_property": ["HSE06 single point with band energies, 2 runs (6 atoms, 50 k-points, bands at 6 k-points, spin-polarised): 86 s to 2.4 min each on 16 vCPUs (AMD EPYC).", "PBEsol+U single point, 2 runs (6 atoms, 16 k-points, spin-polarised): 7 to 43 s each on 4 vCPUs (Intel Xeon).", "PBEsol+U search for the lowest filling of the orbitals (6 atoms, 16 k-points, spin-polarised, light settings): 20 s on 4 vCPUs (Intel Xeon).", "Together these used 65 vCPU-minutes."]}}